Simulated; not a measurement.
{"formula": "Ag5CuF8", "space_group": "I-4", "property": "a calculation that gave no result", "of": {"calculation": "the phonons' Boltzmann equation", "settings": {"functional": "r2SCAN", "temperature": 300, "grain": 100}}, "method": {"name": "the phonons' Boltzmann equation, for the crystal as relaxed in r²SCAN", "program": "dft"}, "notes": ["The remaining notes are on the crystal's structure and ground state.", "r²SCAN can choose the wrong magnetic order, or give one to a crystal that really has none."], "caution": "The crystal's structure or ground state is in some doubt; see the notes after the results.", "structure": {"cell": {"a": 6.758, "c": 8.011}, "sites": [["Ag", "2a", 0, 0, 0], ["Ag", "8g", 0.0813, 0.2405, 0.6203], ["Cu", "2c", 0, 0.5, 0.25], ["F", "8g", 0.0495, 0.2252, 0.283], ["F", "8g", 0.0668, 0.3061, 0.9489]], "relaxed_in": "r²SCAN", "starting_structure": "a calculated one from the Alexandria database"}, "ground_state": {"method": "r²SCAN", "program": "dft", "energy_above_hull_meV_per_atom": 23, "magnetic_order": "ferromagnetic", "kind_of_order_is_decided_in_this_method": false}, "notes_on_the_results": {"notes": ["The conductivity isn't settled, since in 17 of the 50 pairs of displaced supercells the electrons settled with other magnetic moments than the crystal's at rest.", "The remaining notes are on the crystal's structure and ground state.", "The magnetic order is undecided, since the lowest states are too close to rank with confidence.", "The gap depends on the order: in r²SCAN and on the same k-points, another state, with opposed spins and no net moment, has a gap that is 0.12 eV wider.", "Without a U, the gap in r²SCAN of a compound with moments on an open d shell can be several times too narrow."]}, "run_times": {"this_calculation": ["Drawing of randomly displaced supercells: 2 s on 4 vCPUs (AMD EPYC).", "r²SCAN single point, 104 runs (spin-polarised): from 42 s (42 atoms, 32 k-points) to 5.2 min (70 atoms, 72 k-points) on 16 vCPUs, summing to 2.8 h.", "Together these used 45 vCPU-hours."]}}